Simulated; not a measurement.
{"formula": "Fe2Co", "space_group": "Cmcm", "property": "magnetic ground state among collinear orders", "method": {"name": "r²SCAN", "program": "dft", "known_error": "On metals of V to Ni other than oxides and halides in our tests, it told rightly whether a magnet has a net moment or is an antiferromagnet in 82 of 96, made strong magnets' net moments 14% too large on average, and gave moments to 13 of 22 that have no magnetic order. Its competing phases and elements may have used any of our builds. Put on one zero, their energies agreed within 0.13 meV per atom in nine of ten, but about one magnetic run in fifty ended in another state."}, "notes": ["The moments are spins alone, and a site's is that within a sphere whose radius is about 0.4 of its atom's shortest bond.", "A label such as Fe1 counts that element's sites, in the structure's order.", "Moments that are too large can reverse the polarisation's sign, as they do in iron.", "In our tests r²SCAN made most magnetic metals' net moments too large, a few by over half. A weak moment can be several times too large, and even a large one may not be real."], "caution": "Some of these results are doubtful; see the notes after them.", "structure": {"cell": {"a": 2.832, "b": 12.143, "c": 4.01}, "sites": [["Fe", "4c", 0, 0.0824, 0.25], ["Fe", "4c", 0, 0.753, 0.25], ["Co", "4c", 0, 0.4173, 0.25]], "relaxed_in": "r²SCAN", "starting_structure": "a calculated one from the Alexandria database"}, "values": {"magnetic_order": "ferromagnetic", "kind_of_order_is_decided_in_this_method": true, "net_moment_μB_per_formula_unit": 7.38, "magnetisation_T": 2.49, "site_moments_μB": {"Fe1": 3.0, "Fe2": 2.83, "Co": 1.94}, "spin_polarisation_at_fermi_level_percent": -24, "list_of_orders": [{"order": "parallel spins", "energy_meV_per_magnetic_atom": 0}, {"order": "spins opposed in none of the Co–Fe2 pairs at 2.45 Å, 1/3 of the Co–Fe1 pairs at 2.45 Å, none of the Fe2–Fe2 pairs at 2.46 Å and none of the Fe1–Fe2 pairs at 2.51 Å", "energy_meV_per_magnetic_atom": 185}, {"order": "spins opposed in none of the Co–Fe2 pairs at 2.45 Å, 1/3 of the Co–Fe1 pairs at 2.45 Å, half of the Fe2–Fe2 pairs at 2.46 Å and none of the Fe1–Fe2 pairs at 2.51 Å", "energy_meV_per_magnetic_atom": 263}, {"order": "spins opposed in all of the Co–Fe2 pairs at 2.45 Å, none of the Co–Fe1 pairs at 2.45 Å, all of the Fe2–Fe2 pairs at 2.46 Å and none of the Fe1–Fe2 pairs at 2.51 Å", "energy_meV_per_magnetic_atom": 319}]}, "measured": ["Measured on Fe2Co (phase not stated): saturation magnetisation 2.43 T (298 K, saturation induction, approximate composition)."], "ground_state": {"method": "r²SCAN", "program": "dft", "energy_above_hull_meV_per_atom": 0}, "notes_on_the_results": {"notes": ["By their coarse meshes of k-points, the list's energies can be several meV off.", "The polarisation is averaged over about 0.1 eV, and is negative since it favours the minority spin.", "This is the lowest state found from 33 collinear starts. The list's distances and energies, per Fe or Co atom, are from rougher runs with fewer k-points, on the structure relaxed from parallel spins. With the two compared states relaxed and with the full k-points, the best other state lies 174 meV per Fe or Co atom higher. The list leaves out further states, from +289 up."]}}